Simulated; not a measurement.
{"formula": "Sn3PS4F3", "space_group": "R3", "property": "effective masses", "method": {"name": "r²SCAN without spin–orbit coupling or phonons, as the bare bands' conductivity masses, averaged over each edge's carriers at 300 K", "program": "The DFT code and BoltzTraP2 26.3.1", "known_error": "In our tests against HSE06 with spin–orbit coupling, r²SCAN's mean masses were 8% off for the electrons of 12 semiconductors and 13% off for the holes of nine, which were mostly too light."}, "notes": ["A carrier's mass is the harmonic mean over directions.", "The distance to the next band is the least at one k-point, among the states within 0.1 eV of the edge.", "Spin–orbit coupling on its heavy atoms can change the masses markedly.", "Coordinates of k are in the reciprocal axes of the conventional cell.", "The remaining notes are on the crystal's structure and ground state.", "The gap in r²SCAN is typically 20 to 30% too narrow, by our tests."], "caution": "The crystal's structure or ground state is in some doubt; see the notes after the results.", "structure": {"cell": {"a": 12.909, "c": 5.929}, "sites": [["Sn", "9b", 0.092, 0.5293, 0], ["P", "3a", 0, 0, 0.91], ["S", "3a", 0, 0, 0.5659], ["S", "9b", -0.1134, 0.8299, 1.0243], ["F", "9b", 0.099, 0.3897, 0.163]], "relaxed_in": "r²SCAN", "starting_structure": "a calculated one from the Open Quantum Materials Database"}, "values": {"electron_mass_mₑ": 1.3, "electron_masses_by_direction_mₑ": {"in the ab plane": 2.3, "along c": 0.73}, "electron_density_of_states_mass_mₑ": 1.6, "effective_density_of_conduction_states_at_300_K_per_cm3": 4.9e+19, "conduction_bottom_at": "zone-boundary point k = (0, 1, 0.5)", "distance_to_the_next_conduction_band_eV": 0.4, "hole_mass_mₑ": 1.7, "hole_masses_by_direction_mₑ": {"in the ab plane": 2.2, "along c": 1.1}, "hole_density_of_states_mass_mₑ": 3.4, "effective_density_of_valence_states_at_300_K_per_cm3": 1.6e+20, "valence_top_at": "near k = (0, 0, 0.38)", "distance_to_the_next_valence_band_eV": 0.11}, "ground_state": {"method": "r²SCAN", "program": "dft", "energy_above_hull_meV_per_atom": 49, "magnetic_order": "none"}, "notes_on_the_results": {"notes": ["The remaining notes are on the crystal's structure and ground state.", "The crystal's relaxation moved far from the starting structure."]}, "run_times": {"this_property": ["r²SCAN single point with band energies (11 atoms, 36 k-points, bands at 37 k-points): 19 s on 4 vCPUs (AMD EPYC).", "r²SCAN single point with band energies, 4 runs (11 atoms, 36 k-points): from 18 s (bands at 227 k-points) to 23 s (bands at 320 k-points) on 16 vCPUs (AMD EPYC), summing to 86 s.", "BoltzTraP2, band interpolation and Boltzmann transport (11 atoms, 4 bands, 489 irreducible k-points): 4 s on 4 vCPUs (AMD EPYC).", "Together these used 24 vCPU-minutes."]}}